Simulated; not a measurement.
{"formula": "Cs2PtCl6", "space_group": "Fm-3m", "property": "large polarons", "method": {"name": "r²SCAN+rVV10, by Fröhlich's model and Feynman's solution of it, from the band masses, the Born charges and the vibrations at Γ, with the response to a field in r²SCAN", "program": "dft", "known_error": "In our tests on six simple semiconductors and halides, the electrons' coupling lay within 20% of the value that follows from measurements in five (listed by Devreese, arXiv:cond-mat/0004497) and was half of it in CuCl (whose measured phonon we took from memory), and holes, edges of d or f bands and compounds of Pb, Bi or Po weren't tested."}, "notes": ["Spin–orbit coupling is left out. Where an edge is made of the levels of Pt, other than s levels, it can change that carrier's mass severalfold, and the other values change with the mass.", "Masses are in electron masses, at the polar phonons' energy from each band edge, and α is the Fröhlich coupling. The model leaves out short-range forces, which can trap a carrier whatever its α.", "The remaining notes are on the crystal's structure and ground state.", "In our tests on compounds of Rh, Ir, Pd, Pt or Au with oxygen or a halogen, the gap in r²SCAN+rVV10 was typically 30 to 50% narrower than HSE06's, which may itself be too wide.", "With spin–orbit coupling a gap in r²SCAN+rVV10 is usually too narrow, so it needn't be nearer the real one than the gap without."], "values": {"electron_frohlich_coupling": 3.14, "electron_polaron_binding_meV": 46, "electron_polaron_mass_m_e": 1.6, "hole_frohlich_coupling": 7.51, "hole_polaron_binding_meV": null, "hole_polaron_mass_m_e": null, "mean_longitudinal_polar_phonon_meV": 14}, "structure": {"cell": {"a": 10.134}, "sites": [["Cs", "8c", 0.25, 0.25, 0.25], ["Pt", "4a", 0, 0, 0], ["Cl", "24e", 0.2307, 0, 0]], "relaxed_in": "r²SCAN+rVV10", "starting_structure": "a measured one from the Crystallography Open Database"}, "ground_state": {"method": "r²SCAN+rVV10", "program": "dft", "energy_above_hull_meV_per_atom": 0, "magnetic_order": "none"}, "notes_on_the_results": {"notes": ["ε∞ is 3.17 and ε₀ is 4.83, and 1/ε∞ − 1/ε₀, as a mean over directions, is 0.109. The longitudinal polar modes that screen most lie between 11 and 41 meV. One mean stands for them only roughly.", "Electrons, at X: the conductivity mass is 0.80, and α uses ⟨√m⟩² = 0.80. Summed over the polar modes, α is 3.14, and with a mean phonon of 14 meV the length √(ħ/2mω) is 18.5 Å. The polaron is bound by 45.7 meV, and its mass is 1.6.", "Holes, at X: the conductivity mass is 4.8, and α uses ⟨√m⟩² = 4.6, over 2 bands. Summed over the polar modes, α is 7.51, and with a mean phonon of 14 meV the length √(ħ/2mω) is 7.7 Å. The polaron is bound by 124 meV, and its mass is 130. With the band's anisotropy, the coupling adds to the polaron's mass, to first order, as α = 9.00 would in a round band. The bands' mixing, which is left out, would make the polaron heavier. By direction and band, the masses run from about 1.7 to 34 or more, so one mass stands for them only roughly. The polaron's binding and mass count as no value, since so strongly coupled a carrier may well trap itself and hop, which a large polaron's model doesn't describe.", "Each band within 0.12 eV of an edge is calculated out to 0.4 Å⁻¹ from it, and interpolated smoothly between the calculated directions. The conductivity mass is from the carriers' mean squared speed in those bands, by Boltzmann's weights. Their kT is set to two fifths of the phonons' energy, so that a parabolic band's current would be carried at that energy.", "For the coupling and the range of masses, a band is taken as a parabola in each direction, which understates α and the polaron's mass where it flattens further out. Where it doesn't reach the phonons' energy, the parabola is fitted where it comes nearest to that, and is rough. In the coupling, a split-off band counts by its Boltzmann factor at 300 K, or is left out if it's over 0.04 eV away and flat in some direction. A polaron's mass is the conductivity mass times the factor that Feynman's whole solution gives for the ellipsoid that best fits its band."]}, "run_times": {"this_property": ["r²SCAN+rVV10 finite-difference Γ-point phonons with their ground state (9 atoms, 4×4×4 k-mesh): 11 s on 16 vCPUs (AMD EPYC).", "r²SCAN DFPT permittivity and Born charges with their ground state (9 atoms, 4×4×4 k-mesh, further k-points of its own for the field's response): 19 s on 4 vCPUs (AMD EPYC).", "r²SCAN+rVV10 single point with band energies (9 atoms, 4×4×4 k-mesh, bands at 56 k-points): 9 s on 4 vCPUs (AMD EPYC).", "Together these used 4.8 vCPU-minutes."]}}